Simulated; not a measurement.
{"formula": "Pd2Ag6Au", "space_group": "P4_2/mnm", "property": "relaxed structure and formation energy", "method": {"name": "r²SCAN", "program": "dft", "known_error": "On alloys and other crystals with few anions or none in our tests, it missed measured formation enthalpies by 0.05 eV per atom and volumes by 1.5% on average. Its competing phases and elements may have used any of our builds. Put on one zero, their energies agreed within 0.13 meV per atom in nine of ten, but about one magnetic run in fifty ended in another state."}, "notes": ["A learned potential took the relaxation's first steps, and DFT finished it. No distortion of lower symmetry was looked for, except any that an order of spins or orbitals brings, so the crystal may be unstable against one.", "The values with spin–orbit coupling rest on a further run, with no atom moved. All the others leave it out.", "The hull is built from a list of measured and predicted phases of these elements, in the same method. Most of those were relaxed by a learned potential and then loosely by DFT, which in a few left the potential's cell as it was.", "In our tests the cohesive energies of 22 transition metals missed by 0.4 eV per atom on average, and a compound carries its elements' errors in proportion.", "The states at the Fermi level are averaged over about 0.1 eV.", "A label such as Ag1 counts that element's sites, in the structure's order.", "The formation energy is relative to fcc Pd (ferromagnetic in r²SCAN, unlike the real metal; the moments lower that metal by about 10 meV per Pd atom), fcc Ag and fcc Au.", "Our list of phases has no other structure of this formula, so none was compared."], "values": {"formation_energy_eV_per_atom": -0.083, "energy_above_hull_meV_per_atom": 5, "cohesive_energy_eV_per_atom": 3.29, "band_gap_eV": 0.0, "states_at_fermi_level_per_eV_per_atom": 0.32, "unenhanced_sommerfeld_coefficient_mJ_per_K2_per_mol_of_atoms": 0.76, "density_g_per_cm3": 11.69, "volume_Å3_per_atom": 16.69, "magnetic_order": "none", "formation_energy_with_spin_orbit_eV_per_atom": -0.084, "band_gap_with_spin_orbit_eV": 0.0, "states_at_fermi_level_with_spin_orbit_per_eV_per_atom": 0.33, "dimensions_of_bonding": 3, "is_polar": false, "nearest_neighbours_Å": {"Ag–Ag": 2.86, "Pd–Ag": 2.86, "Pd–Au": 2.86}, "neighbours": {"Pd": "10 Ag (4 at 2.86, 4 at 2.87 and 2 at 2.88 Å) and 2 Au at 2.86 Å [cuboctahedron]", "Ag1": "6 Ag at 2.86 Å, 4 Pd at 2.87 Å and 2 Au at 2.87 Å [cuboctahedron]", "Ag2": "3 Pd (2 at 2.86 and 1 at 2.88 Å), 8 Ag (3 at 2.86, 4 at 2.88 and 1 at 2.89 Å) and 1 Au at 2.86 Å [cuboctahedron]", "Au": "4 Pd at 2.86 Å and 8 Ag (4 at 2.86 and 4 at 2.87 Å) [cuboctahedron]"}, "lowest_mixture_of_other_formulas": [{"formula": "PdAg3", "space_group": "P4/mmm", "share_of_atoms": 0.444, "formation_energy_eV_per_atom": -0.075, "structure_is_by_analogy": true}, {"formula": "PdAg4Au", "space_group": "C2/m", "share_of_atoms": 0.333, "formation_energy_eV_per_atom": -0.086, "structure_is_from": "Alexandria"}, {"formula": "PdAg2Au", "space_group": "P4/mmm", "share_of_atoms": 0.222, "formation_energy_eV_per_atom": -0.116, "structure_is_from": "Alexandria"}], "energy_above_that_mixture_meV_per_atom": 5}, "structure": {"cell": {"a": 8.617, "c": 4.045}, "sites": [["Pd", "4f", 0.3341, 0.3341, 0], ["Ag", "4g", 0.3328, 0.6672, 0], ["Ag", "8i", 0.0007, 0.6678, 0], ["Au", "2a", 0, 0, 0]], "relaxed_in": "r²SCAN", "before_relaxation": {"source": "a calculated one from the Alexandria database", "space_group": "P4_2/mnm", "cell": {"a": 8.757, "c": 4.053}, "sites": [["Pd", "4f", 0.3345, 0.3345, 0], ["Ag", "4g", 0.3326, 0.6674, 0], ["Ag", "8i", 0.0001, 0.6679, 0], ["Au", "2a", 0, 0, 0]]}}, "notes_on_the_results": {"notes": ["The relaxed crystal is itself among the listed phases, one from Alexandria.", "No lower state came from starting with parallel spins."]}, "run_times": {"relaxation_and_ground_state": ["The learned potential PET-MAD, first guess at the structure, which DFT may not use (18 atoms): 13 s on 4 vCPUs (Intel Xeon).", "r²SCAN single point, 5 runs (18 atoms): from 13 s (108 k-points, light settings) to 40 s (300 k-points) on 4 vCPUs, summing to 2.5 min.", "r²SCAN relaxation, 2 runs (18 atoms): 13 s (126 k-points, 5 steps) and 13 s (300 k-points, 4 steps) on 16 vCPUs (Intel Xeon).", "r²SCAN single point with band energies (18 atoms, 160 k-points, bands at 103 k-points): 30 s on 16 vCPUs (Intel Xeon).", "r²SCAN single point with density of states (18 atoms, 64 k-points, 512-point k-mesh for the density of states): 12 s on 16 vCPUs (Intel Xeon).", "r²SCAN+SOC single point with density of states (18 atoms, 64 k-points, 512-point k-mesh for the density of states): 56 s on 16 vCPUs (Intel Xeon).", "Together these used 44 vCPU-minutes."]}}